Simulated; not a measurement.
{"formula": "ThFe5", "space_group": "P6/mmm", "property": "surface energy and work function", "of": {"face": "(1 0 -1 1)", "terminations": ["half a plane of Fe, with Fe at 0.50 Å and Fe at 1.00 Å beneath it as cut", "half a plane of Fe, with ThFe2 at 1.00 Å beneath it as cut"]}, "method": {"name": "r²SCAN on a slab", "program": "dft", "known_error": "In our r²SCAN tests on four faces of Fe and Ni, work functions were 0.25 to 1.0 eV too low, and Fe's mean surface energy matched measurement; other magnets' are untested."}, "notes": ["The slab was started in the crystal's magnetic order, and no other was tried at the face.", "The surface stress is rough: in our test on one face of a metal, it went from 0.8 to 1.9 N/m with the mesh and the thickness.", "The moments are sizes, for each element's outermost atoms, however deep those lie. Each is within a sphere whose radius is about 0.4 of its atom's shortest bond, so a change in that bond at the face changes the value by that alone.", "The cut leaves half of one plane on each side, and a face that ends in a whole plane can have very different values.", "The cut breaks 31.0 Fe–Fe (2.51 to 2.94 Å) and 27.8 Th–Fe (2.94 to 3.26 Å) bonds per nm², for the two new faces together.", "The slab's two sides differ, so its energy and stress are their means, and any pair of numbers is in the order of the terminations.", "The slab is bare and stoichiometric. A learned potential (PET-OMat) chose its cut and starting positions, from which r²SCAN relaxed it, with its middle held. A reconstruction may have been missed, and no other thickness was tried.", "The values leave out spin–orbit coupling.", "The remaining notes are on the crystal's structure and ground state.", "r²SCAN puts the magnetic metals Cr, Fe and Co too low in energy beside many of their compounds, so one that has been made can seem unstable, most of all where that element is among its competing phases.", "r²SCAN can give a metal moments that are too large, or that the real one lacks, and can choose the wrong order."], "structure": {"cell": {"a": 5.097, "c": 4.07}, "sites": [["Th", "1a", 0, 0, 0], ["Fe", "2c", "1/3", "2/3", 0], ["Fe", "3g", 0.5, 0, 0.5]], "relaxed_in": "r²SCAN", "starting_structure": "a measured one from the Crystallography Open Database", "slab": {"atoms": 48, "thickness_A": 12.0, "surface_cell": {"a": 6.52, "b": 9.72, "gamma": 74.9}}}, "values": {"mean_surface_energy_J_per_m2": 2.04, "work_function_eV": [3.84, 3.55], "mean_tensile_surface_stress_averaged_over_directions_N_per_m": 1.1, "outer_atoms_move_out_from_slab_middle_A": [{"Fe": -0.14}, {"Fe": -0.24}], "moment_within_spheres_of_topmost_atoms_μB": [{"Fe": 2.95, "Th": 0.4}, {"Fe": 2.81, "Th": 0.41}], "their_moment_within_spheres_in_the_crystal_μB": [{"Fe": 2.6, "Th": 0.4}, {"Fe": 2.6, "Th": 0.4}]}, "ground_state": {"method": "r²SCAN", "program": "dft", "energy_above_hull_meV_per_atom": 17, "magnetic_order": "ferromagnetic"}, "notes_on_the_results": {"notes": ["Another cut of this face gives 2.06 J/m², as the mean of its two sides.", "Another cut of this face gives 2.05 J/m²."]}, "run_times": {"this_property": ["The learned potential PET-OMat, first guess at the structure, which DFT may not use (6 atoms): 11 s on 4 vCPUs (AMD EPYC).", "The learned potential PET-OMat, screening and relaxations of candidate slabs, 3 runs (at most 96 atoms): from 35 s (1 face) to 3.1 min (12 faces) on 16 vCPUs, summing to 4.4 min.", "r²SCAN relaxation in a fixed cell, 5 runs (spin-polarised, cell with vacuum): from 30 s (18 atoms, 64 k-points, 4 steps) to 6.3 min (48 atoms, 24 k-points, 5 steps) on 16 vCPUs (AMD EPYC), summing to 15 min.", "r²SCAN single point, 7 runs (spin-polarised): from 30 s (6 atoms, 2,662 k-points) to 8.9 min (48 atoms, 54 k-points, cell with vacuum) on 16 vCPUs (AMD EPYC), summing to 20 min.", "r²SCAN single point, 2 runs (6 atoms, spin-polarised): 30 s (1,936 k-points) and 1.9 min (2,310 k-points) on 4 vCPUs (AMD EPYC).", "Together these used 11 vCPU-hours.", "These runs were for 5 cuts of its faces together."]}}